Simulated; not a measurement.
{"formula": "BaSrSi", "space_group": "Pnma", "property": "surface energy and band edges", "of": {"face": "(0 0 1)", "termination": "Ba, with Si at 0.70 Å beneath it as cut"}, "method": {"name": "r²SCAN on a slab, with HSE06 for the band edges that are marked so", "program": "dft", "known_error": "In our tests on ten faces, ionisation energies were on average 0.4 eV off in HSE06 and 0.8 in r²SCAN, and up to 1.1 and 1.7 too low (MgO), and seven faces' affinities 0.3 and 0.4 eV off on average, and up to 0.9 and 1.2; the surface energy is untested."}, "notes": ["The cut breaks 8.9 Ba–Si (3.82 Å) and 4.4 Sr–Si (3.23 Å) bonds per nm², besides 13.3 Ba–Sr (3.82 to 4.01 Å) contacts, for the two new faces together.", "The slab is bare and stoichiometric. A learned potential (PET-OMat) chose its cut and starting positions, from which r²SCAN relaxed it, with its middle held. A reconstruction may have been missed."], "caution": "The crystal's structure or ground state is in some doubt; see the notes after the results.", "structure": {"cell": {"a": 8.598, "b": 5.25, "c": 9.614}, "sites": [["Ba", "4c", 0.0259, 0.25, 0.1754], ["Sr", "4c", 0.1447, 0.25, 0.579], ["Si", "4c", 0.2671, 0.25, 0.8971]], "relaxed_in": "r²SCAN", "starting_structure": "a calculated one from the Alexandria database", "slab": {"atoms": 36, "thickness_A": 28.8, "surface_cell": {"a": 5.25, "b": 8.6, "gamma": 90.0}}}, "values": {"surface_energy_J_per_m2": 0.53, "ionisation_energy_eV": 1.94, "electron_affinity_eV": 1.78, "ionisation_energy_hse06_eV": 2.05, "electron_affinity_hse06_eV": 1.7, "gap_at_face_eV": 0.16, "tensile_surface_stress_averaged_over_directions_N_per_m": 0.4, "outer_atoms_move_out_from_slab_middle_A": {"Ba": 0.05}}, "ground_state": {"method": "r²SCAN", "program": "dft", "energy_above_hull_meV_per_atom": 0, "magnetic_order": "none"}, "notes_on_the_results": {"notes": ["The remaining notes are on the crystal's structure and ground state.", "Learned potentials relaxed some other structures of this formula and put them higher, and DFT didn't calculate them, so one may still be lower.", "In r²SCAN, a gap as narrow as this crystal's is often half the real one, or less."]}, "run_times": {"this_property": ["The learned potential PET-OMat, first guess at the structure, which DFT may not use (12 atoms): 9 s on 4 vCPUs (Intel Xeon).", "The learned potential PET-OMat, screening and relaxations of candidate slabs, 3 runs (at most 128 atoms): from 38 s (1 face) to 3.1 min (13 faces) on 16 vCPUs (Intel Xeon), summing to 4.5 min.", "r²SCAN relaxation in a fixed cell, 6 runs (cell with vacuum): from 11 s (24 atoms, 15 k-points, 5 steps) to 60 s (36 atoms, 10 k-points, 6 steps) on 16 vCPUs, summing to 3.0 min.", "r²SCAN single point, 6 runs (cell with vacuum): from 7 s (24 atoms, 18 k-points) to 63 s (36 atoms, 24 k-points) on 16 vCPUs, summing to 2.1 min.", "r²SCAN single point, 6 runs: from 15 s (12 atoms, 72 k-points) to 42 s (24 atoms, 8 k-points, cell with vacuum) on 4 vCPUs (Intel Xeon), summing to 2.9 min.", "r²SCAN single point with band energies, 3 runs (36 atoms, cell with vacuum): from 29 s to 1.7 min (both of those: 18 k-points, bands at 18 k-points) on 16 vCPUs, summing to 2.8 min.", "r²SCAN single point with band energies (12 atoms, 54 k-points, bands at 1 k-point): 14 s on 4 vCPUs (Intel Xeon).", "HSE06 single point with band energies (12 atoms, 54 k-points, bands at 1 k-point): 18 s on 32 vCPUs (Intel Xeon).", "HSE06 single point with band energies, 2 runs (12 atoms, 54 k-points, bands at 5 k-points): 26 to 34 s each on 32 vCPUs (AMD EPYC).", "HSE06 single point, 3 runs (24 atoms, 8 k-points, cell with vacuum): 41 to 87 s each on 16 vCPUs, summing to 2.9 min.", "Together these used 5.0 vCPU-hours.", "These runs were for 3 cuts of its faces together."]}}